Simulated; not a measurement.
{"formula": "SrCu2O4", "space_group": "I4_1/a", "property": "point defect", "of": {"defect": "O vacancy"}, "method": {"name": "r²SCAN supercell at one k-point, searched from several starting structures in PBEsol, corrected for its size, and set against HSE06's band edges", "program": "VASP 6.6.1, with our DFT code for the band edges and the permittivity, our DFT code for the search for higher spins, and pydefect 0.10.1 for the correction", "known_error": "Seven anion vacancies' levels were 0.6 eV from measured ones on average; formation energies were 0.5 eV off for Schottky and Frenkel pairs, nearly all in halides, and a like calculation of neutral oxygen vacancies was 0.8 eV off."}, "notes": ["Charges from +2 to 0 were calculated, in a supercell of 70 atoms whose images lie 9.5 Å apart. There, at one mean-value k-point, away from Γ, VASP relaxed seven defect structures with PBEsol, and then, with r²SCAN, the best at each charge that the defect held. A relaxation stops, often at its first step in the second functional, once it is predicted to gain under 4 meV more in the first or 8 meV in the second, and that gain is counted. One that runs out of steps may have up to 50 meV left. The size correction (after Kumagai and Oba) uses a static permittivity of 9.6 to 14.7 by axis.", "The remaining notes are on the crystal's structure and ground state.", "In our tests on oxides and fluorides of Cu or Ag that is beyond divalent, the gap in r²SCAN was typically 45 to 65% narrower than HSE06's, which may itself be too wide."], "caution": "Some of these results are doubtful; see the notes after them.", "values": {"host_band_gap_eV": 2.31, "stable_charges": null, "transition_levels": [{"charges": "+2/+1", "above_valence_band_eV": null, "below_conduction_band_eV": null}, {"charges": "+1/0", "above_valence_band_eV": 1.56, "below_conduction_band_eV": 0.75}], "formation_energy_with_fermi_level_at_valence_band_top_eV": {"+2": null, "+1": -0.68, "0": 0.89}, "formation_energy_with_fermi_level_in_mid_gap_eV": 0.48, "growth_for_these_energies": {"chemical_potentials_from_elements_at_0_K_eV": {"O": -0.97}, "in_equilibrium_with": ["solid CuO from the Materials Project", "solid SrCuO₂ from the Materials Project"]}, "unpaired_electrons": {"+2": null, "+1": 1, "0": 2}, "capture_of_a_carrier": {"charge_before": 0, "captures": "hole", "zero_phonon_line_eV": 1.56, "relaxation_energy_eV": 0.25, "mean_phonon_energy_meV": 49, "huang_rhys_factor": null, "classical_barrier_to_nonradiative_capture_eV": null, "emission_peak_if_radiative_eV": 1.31, "emission_width_at_300_K_eV": 0.3}}, "structure": {"origin_choice": 2, "cell": {"a": 5.954, "c": 9.464}, "sites": [["Sr", "4a", 0, 0.25, 0.125], ["Cu", "8d", 0, 0, 0.5], ["O", "16f", 0.1426, 0.0103, 0.3283]], "relaxed_in": "r²SCAN", "starting_structure": "a calculated one, made by putting other elements into a structure from the Materials Project or the Crystallography Open Database and relaxing it with the learned potential PET-OMat"}, "ground_state": {"method": "r²SCAN", "program": "our DFT code", "energy_above_hull_meV_per_atom": 0, "magnetic_order": "none"}, "notes_on_the_results": {"notes": ["Aligned by the mean electrostatic potential, HSE06's valence-band top lies 1.01 eV below r²SCAN's, and its conduction-band bottom 0.33 eV above r²SCAN's, whose gap is 0.97 eV with the supercell's settings. Unless it is said below, a deep level stays put while those edges move, so its depth changes by that edge's shift.", "At a charge of +2, its 2 nearest Cu (at first 1.83 Å away) move about 0.05 Å outwards. At a charge of +1, with one unpaired electron and 53% of the atoms' spin on one Cu, its 2 nearest Cu (at first 1.83 Å away) move about 0.05 Å outwards. At a charge of 0, with two unpaired electrons and 55% of the atoms' spin on two Cu, its 2 nearest Cu (at first 1.83 Å away) move about 0.05 Å outwards.", "By these energies the crystal can't form from O₂ at 1000 K and 1 bar (−1.10 eV for O), so the growth that needs the least of that gas is taken, whether or not it is the best.", "Where a closed shell's last filled and first empty orbitals lay close in energy and were at least partly localised, our DFT code relaxed it in r²SCAN both without spin and as a triplet. For the charge of +2, where they lay 0.22 eV apart, the triplet puts a hole into the valence band, and so isn't counted as a state of the defect; its total energy is 0.07 eV higher than the closed shell's. With the true, wider gap the defect might hold such a triplet, so the spin at +2 is unsure in r²SCAN. No state with opposed spins and no net moment was sought.", "At a charge of 0 the defect can capture a hole from the valence-band top, which frees 1.56 eV. The atoms then move, by 1.3 amu^½ Å in mass-weighted distance, and give 0.25 eV to phonons, so the emission peaks at 1.31 eV. Of that relaxation, 0.06 eV is the correction for the cell's size, mostly for the ions' polarisation beyond it. The motion and its forces are only those within the cell. By the forces that set off that motion, the phonons' mean energy is 49 meV. That makes the band 0.26 eV wide at half its height in the cold, and 0.30 eV at 300 K. The classical barrier to capture and the Huang–Rhys factor are too sensitive to the small forces that were left on the initial structure to be given. Any error in HSE06's gap passes into these energies. Stiff modes rule the phonons' mean energy, so a Huang–Rhys factor made from it would be a lower bound. In our tests in GaN, this method's emission peaks were 0.15 to 0.9 eV too low.", "No run was made at a negative charge, since the search stops where PBEsol shows no level of the defect's own for more electrons, so such a state isn't ruled out.", "This method gives each carrier all of its band edge's move from r²SCAN to HSE06, or none of it, though a carrier may really take a part. Carriers that several atoms near the defect share are given none, which may leave the calculated state too low at a charge of +2. So the energy at a charge of +2 turns on that, and isn't settled. That leaves the list of stable charges and the level (+2/+1) unsettled.", "These numbers aren't settled, and are only for information. The charges that came out stable are +2, +1 and 0. With the Fermi level at the valence-band top, the formation energy came out at −1.38 eV at a charge of +2. Counted from the valence-band top, the runs put the level (+2/+1) at 0.70 eV.", "With the Fermi level less than 0.68 eV above the valence-band top its energy is below zero, so it would form until it had pushed the Fermi level back.", "Each charge's spin was chosen at a k-point that splits degenerate levels, and in PBEsol unless another came close there or a triplet was run as above, so a higher one may be the true one."]}, "run_times": {"this_property": ["Our DFT code, r²SCAN single point (14 atoms, 4×4×4 k-mesh): 5 s on 4 vCPUs (Intel Xeon 6975P-C).", "Our DFT code, HSE06 single point with band energies (14 atoms, 5×5×5 k-mesh, bands at 1 k-point): 53 s on 16 vCPUs (Intel Xeon).", "Our DFT code, r²SCAN single point with band energies (14 atoms, 5×5×5 k-mesh, bands at 4 k-points): 5 s on 4 vCPUs (AMD EPYC).", "Our DFT code, r²SCAN DFPT Γ-point phonons, permittivity and Born charges with their ground state (14 atoms, 128 k-points, further k-points of its own for the field's response): 48 s on 16 vCPUs (Intel Xeon).", "pydefect, finite-size charge corrections, 8 runs: 2 to 5 s each on 4 vCPUs, summing to 20 s.", "Our DFT code, r²SCAN relaxation of a supercell's atoms, to compare its spins, 2 runs (69 atoms, 1 k-point): 64 s (2 steps) and 2.8 min (spin-polarised, 3 steps) on 4 vCPUs (Intel Xeon).", "Its runs, timed or not, include those on the perfect crystal, and any on an element, but not those behind its hull of competing phases."]}}